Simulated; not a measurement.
{"formula": "Cs2TcBr2Cl4", "space_group": "C2/m", "property": "refractive index and optical absorption", "method": {"name": "r²SCAN+rVV10 by independent particles, moved to HSE06's gap, without excitons, local fields, phonons or spin–orbit coupling", "program": "dft", "known_error": "We have no test on magnets, and in our tests on 54 other crystals with direct gaps over 1.2 eV, it missed the refractive index measured below the gap by 3% on average."}, "notes": ["In a magnet one shift for all transitions is crude, and those within an ion's own shell, which colour many such crystals, are missing.", "The onsets share the error of HSE06's gap. In our one test on a magnet of a 4d or 5d metal HSE06's gap was about 2 eV wider than the measured one, and in 44 magnetic insulators of 3d metals it missed by 0.7 eV on average.", "The remaining notes are on the crystal's structure and ground state.", "Without a U, the gap in r²SCAN+rVV10 of a compound with moments on an open d shell can be several times too narrow.", "r²SCAN+rVV10 can choose the wrong magnetic order, or give one to a crystal that really has none."], "caution": "The crystal's structure or ground state is in some doubt; see the notes after the results.", "structure": {"cell": {"a": 12.462, "b": 7.254, "c": 6.028, "beta": 88.87}, "sites": [["Cs", "4i", 0.3394, 0, 0.7384], ["Tc", "2a", 0, 0, 0], ["Br", "4i", 0.1639, 0, 0.2377], ["Cl", "8j", 0.0799, 0.2333, 0.7772]], "relaxed_in": "r²SCAN+rVV10", "starting_structure": "a calculated one from the Alexandria database"}, "values": {"refractive_index_at_long_wavelengths": 1.94, "electronic_permittivity": 3.78, "refractive_index_at_589_nm": 2.03, "refractive_index_at_589_nm_by_polarisation": {"along b": 1.99, "at 31° from c": 1.99, "at 30° from a": 2.12}, "birefringence_at_long_wavelengths": 0.095, "birefringence_at_589_nm": 0.129, "abbe_number": 12, "onset_of_direct_absorption_at_1_per_μm_eV": 3.17, "onset_above_band_gap_eV": 0.04, "onset_of_direct_absorption_at_10_per_μm_eV": 3.23, "direct_absorption_at_589_nm_per_μm": 0, "efficiency_of_an_ideal_solar_cell_0.5_μm_thick_by_direct_absorption_percent": 2.9}, "ground_state": {"method": "r²SCAN+rVV10", "program": "dft", "energy_above_hull_meV_per_atom": 30, "magnetic_order": "antiferromagnetic"}, "notes_on_the_results": {"notes": ["Every transition is moved up by 1.06 eV, which makes the least direct gap 3.15 eV, as in HSE06. The band gap in HSE06 is 3.13 eV, and without phonons nothing is absorbed between the two.", "The transition across r²SCAN+rVV10's least direct gap is forbidden or nearly so: its Kane energy 2|p|²/m is under 0.01 eV. The first transition at that point whose mean Kane energy is 1 eV or more lies 1.81 eV higher. But absorption is strong just above that gap, so the transition across the least direct gap doesn't describe the edge.", "The polarisations' onsets lie close together: their spread, from where one reaches 1 per μm to where all do, is 0.02 eV.", "Up to 10 eV, the mean ε₂, smoothed by 0.1 eV, has 7 peaks, of which the lowest in energy and the most prominent are 1.5 at 3.3 eV, 2.9 at 3.9 eV, 3.5 at 4.7 eV and 2.9 at 6.5 eV.", "Sunlight (AM1.5G) offers 1.3 mA/cm² above the band gap of 3.13 eV, of which a film 500 nm thick on a mirror, with no reflection at its front, absorbs 1.1. With only the radiative loss of a perfect absorber with that gap, a film's efficiency would be 2.9%.", "The remaining notes are on the crystal's structure and ground state.", "The crystal's relaxation moved far from the starting structure.", "Started from a learned potential's guess instead, DFT relaxes the crystal into another form, with space group I4/mmm and 30.51 Å³ per atom, which is 29 meV per atom lower, and which the energy above the hull doesn't count."]}, "run_times": {"this_property": ["HSE06 single point with band energies (18 atoms, 18 k-points, bands at 5 k-points, spin-polarised): 90 s on 16 vCPUs (Intel Xeon).", "r²SCAN+rVV10 single point with independent-particle optics (18 atoms, 75 k-points, 181 bands, k·p interpolation between the k-points, spin-polarised): 1.8 min on 16 vCPUs (Intel Xeon).", "r²SCAN+rVV10 single point with independent-particle optics (18 atoms, 75 k-points, 1 k-point for the optics, 45 empty bands, spin-polarised): 41 s on 16 vCPUs (Intel Xeon).", "Together these used 64 vCPU-minutes."]}}